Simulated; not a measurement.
{"formula": "YNiB4", "space_group": "I4/mmm", "property": "surface energy and work function", "of": {"face": "(1 0 1)", "terminations": ["half a plane of B, with Y at 0.51 Å beneath it as cut", "half a plane of B, with 4 B at 1.28 Å beneath it as cut"]}, "method": {"name": "r²SCAN on a slab", "program": "dft", "known_error": "In our r²SCAN tests, work functions were 0.2 eV too low on average and up to 0.7 (37 faces of 16 crystals), and five elements' mean surface energies within 21% of measurement; compounds' are untested."}, "notes": ["The slab has no spin, so any moment that Ni would take up at the face is left out.", "The surface stress is rough: in our test on one face of a metal, it went from 0.8 to 1.9 N/m with the mesh and the thickness.", "The cut leaves half of one plane on each side, and a face that ends in a whole plane can have very different values.", "The cut breaks 46.9 Y–B (2.76 to 2.87 Å), 11.7 B–B (1.68 to 1.75 Å), 7.0 Ni–B (2.07 to 2.18 Å), 4.7 Y–Ni (2.95 Å) and 2.3 Y–Y (3.47 Å) bonds per nm², for the two new faces together.", "The slab's two sides differ, so its energy and stress are their means, and any pair of numbers is in the order of the terminations.", "The slab is bare and stoichiometric. A learned potential (PET-OMat) chose its cut and starting positions, from which r²SCAN relaxed it, with its middle held. A reconstruction may have been missed, and no other thickness was tried."], "values": {"mean_surface_energy_J_per_m2": 2.6, "work_function_eV": [3.86, 5.4], "mean_tensile_surface_stress_averaged_over_directions_N_per_m": 0.9, "outer_atoms_move_out_from_slab_middle_A": [{"B": -0.06}, {"B": -0.23}]}, "structure": {"cell": {"a": 7.511, "c": 8.508}, "sites": [["Y", "4d", 0, 0.5, 0.25], ["Y", "4e", 0, 0, 0.2962], ["Ni", "8i", 0.2274, 0, 0], ["B", "16l", 0.2237, 0.3881, 0], ["B", "16m", 0.233, 0.233, 0.1524]], "relaxed_in": "r²SCAN", "starting_structure": "a calculated one from the Materials Project", "slab": {"atoms": 48, "thickness_A": 11.3, "surface_cell": {"a": 6.8, "b": 6.8, "gamma": 67.0}}}, "ground_state": {"method": "r²SCAN", "program": "dft", "energy_above_hull_meV_per_atom": 0, "magnetic_order": "none"}, "notes_on_the_results": {"notes": ["Another cut of this face gives 2.64 J/m², as the mean of its two sides."]}, "run_times": {"this_property": ["The learned potential PET-OMat, first guess at the structure, which DFT may not use (24 atoms): 14 s on 4 vCPUs (AMD EPYC).", "The learned potential PET-OMat, screening and relaxations of candidate slabs, 4 runs: from 2.3 min (at most 112 atoms, 1 face) to 4.8 min (at most 200 atoms, 5 faces) on 16 vCPUs (AMD EPYC), summing to 15 min.", "r²SCAN relaxation in a fixed cell, 5 runs (cell with vacuum): from 44 s (48 atoms, 36 k-points, 7 steps) to 2.2 min (96 atoms, 18 k-points, 7 steps) on 16 vCPUs (AMD EPYC), summing to 7.8 min.", "r²SCAN single point, 9 runs: from 32 s (24 atoms, 768 k-points) to 2.2 min (24 atoms, 1,044 k-points) on 16 vCPUs (AMD EPYC), summing to 14 min.", "Together these used 9.6 vCPU-hours.", "These runs were for 5 cuts of its faces together."]}}